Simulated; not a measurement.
{"material": "amorphous SiO₂/largely crystalline HfO₂ with an oxide layer of 75% In and 25% Ho", "family": "dipole layers between amorphous silica and largely crystalline hafnia", "design": {"dopant": "Ho", "codopant": "In", "share": 75}, "added_cations_1e14_per_cm2": {"Ho": 1.81, "In": 5.44}, "method": "Learned potentials made this structure. NEP89 quenched the two films, and PET-MAD relaxed them, and then, with every mass set to 25 u, melted the middle of the stack at 5000 K, held it at 3200 K for 4.5 ps, cooled it to 1400 K in 9 ps and then to 100 K, and relaxed it. r²SCAN in our DFT code at 500 eV (PAW, Γ point, dipole correction) then relaxed it for up to 12 steps, towards 0.12 eV/Å. Atoms tagged 0 stayed where the potentials put them, and those tagged 2 moved as one body. The undoped stacks' and crystalline oxides' values were calculated beforehand in our DFT code, with the same PAW files. A threshold shift is the vacuum step of a blank, which is the same stack with a layer of HfO₂, less this stack's. The learned potential is poor for open 4f shells, so it melted Y in place of Ho, and only the DFT relaxation tells the two apart. There Ho is trivalent, with its 4f electrons held in the core, so their levels are left out of the gap.", "check_against_measurements": "This method missed its check: for six elements, differences between mean shifts were 0.32 V off, where 0.25 was allowed and predicting no change gives 0.44. That supports a large change's direction, and not its size. The other quantities are unchecked. No measured shift was compared for Ho. No measured shift was compared for In.", "limits": "There is no silicon channel, gate metal or fixed charge, and the layer was put at the interface by hand. The potentials have no explicit long-range electrostatics. PET-MAD's energies favour large dipoles more than r²SCAN's do, so it probably exaggerates differences between layers. The slab's free faces can set its gap. The melt's height is fixed by an assumed volume for each oxide, which the added thickness mostly repeats.", "note": "This is one small glass. Its step scatters from glass to glass by 0.6 to 1.2 V, depending on the layer, so only the mean of many is a prediction. A state's shares are as our DFT code divides it among the atoms, and another division would give other shares.", "caution": "Some of these results are doubtful; see the notes after them.", "zero_of_the_shifts": "The blank only adds HfO₂ to HfO₂, which should shift nothing, yet its vacuum step lies 0.26 ± 0.05 V from that of the stack with no layer, for an unknown cause. So the zero of these shifts is unsure by about that much, and those from the blank were mostly more negative than the measured ones. This layer's mean shift is negative from the blank and positive from the stack with no layer, so the calculation doesn't show which way it moves a threshold.", "threshold_shift_of_all_cells_V": {"mean": -0.193, "standard_error": 0.067, "cells": 126, "mean_from_the_stack_with_no_layer": 0.059}, "left_out_of_the_mean_because": "the gap was under 0.2 eV", "r2SCAN": {"vacuum_step_hafnia_less_silica_eV": -0.142, "slab_gap_eV": 0.033, "highest_filled_state_shares": {"Si": 0.02, "O": 0.96, "Hf": 0.01, "In": 0.01, "Ho": 0.0}, "lowest_empty_state_shares": {"Si": 0.03, "O": 0.44, "Hf": 0.0, "In": 0.52, "Ho": 0.0}, "threshold_shift_V": -1.879, "largest_force_left_eV_per_angstrom": 0.962, "dopants": {"Ho": {"effective_coordination_number": 4.04, "oxygen_bond_angstrom": 2.175, "share_of_its_oxygens_on_Si": 0.56, "share_of_its_oxygens_on_Hf": 0.56}, "In": {"effective_coordination_number": 4.47, "oxygen_bond_angstrom": 2.115, "share_of_its_oxygens_on_Si": 0.38, "share_of_its_oxygens_on_Hf": 0.62}}, "Si_O_Si_bridges": 41, "oxygens_on_one_Si": 14, "O_O_bonds": 0}, "structure_from_the_learned_potentials": {"cell_angstrom": [10.5, 10.5, 29.0], "elements": "Si O O Si O O Si O O O O O O O O O O O Si Si O Si O O O O Si Si O O Si O O Si Si O Si O Si Si O O O O Si Si O O O O O O O Si Si O O O Si Si Si O O Si O O O Si O O O Si O Hf Hf O Hf O O O Hf O O Hf O O O O O O Hf Hf Hf O O O O Hf O Hf Hf O O Hf Hf O O Hf O Hf Hf O Hf O Hf O Hf O O O O O Hf O O Hf O O O Hf O O O O O O O O O O O Hf O Hf O O In In O In In O O O Ho O Ho O O O O In In O", "tags": "11011001011100100110111101100100010001010000011110010010001101101000101011122212211221222112121122221112122112222112111122112212112121122122111211111111111111111111", "positions_angstrom": [[7.755, 1.779, 12.45], [3.656, 6.817, 9.702], [6.627, 9.704, 5.43], [2.504, 3.761, 12.284], [7.266, 10.174, 15.791], [6.718, 4.893, 7.624], [4.509, 2.993, 8.337], [5.886, 2.934, 9.192], [7.6, 8.615, 7.721], [5.652, 2.848, 14.61], [4.051, 9.566, 9.805], [8.388, 3.23, 12.171], [5.556, 5.339, 5.286], [1.045, 4.351, 5.947], [8.312, 0.754, 11.327], [8.348, 3.036, 8.287], [1.243, 9.675, 5.56], [7.567, 4.769, 10.152], [8.729, 4.549, 11.301], [0.204, 8.68, 6.337], [1.728, 8.404, 10.111], [4.042, 10.044, 14.916], [8.337, 1.316, 13.913], [9.693, 7.326, 9.8], [4.457, 6.346, 7.406], [0.273, 7.905, 12.725], [3.296, 8.22, 10.475], [7.862, 9.688, 6.506], [9.864, 2.401, 6.25], [10.1, 4.316, 10.456], [4.021, 10.445, 8.446], [7.293, 3.114, 5.838], [2.915, 6.08, 5.313], [0.638, 3.169, 9.917], [3.371, 5.82, 8.469], [4.822, 3.277, 6.757], [7.117, 3.914, 8.867], [4.292, 0.374, 16.309], [1.555, 5.878, 6.203], [9.821, 0.598, 14.165], [3.652, 4.265, 8.886], [3.831, 10.454, 5.326], [1.917, 5.953, 7.784], [3.85, 1.557, 8.536], [6.113, 4.17, 6.285], [4.97, 2.115, 13.343], [10.031, 9.713, 10.362], [2.728, 4.168, 16.208], [3.897, 2.936, 12.511], [1.891, 1.73, 6.179], [5.171, 9.845, 7.464], [6.177, 1.752, 12.307], [8.015, 0.734, 6.995], [0.844, 2.901, 6.683], [6.852, 8.794, 15.084], [9.223, 9.119, 5.828], [2.683, 10.059, 7.611], [0.941, 3.118, 8.297], [0.261, 8.51, 9.516], [9.925, 0.6, 11.154], [2.395, 0.167, 6.124], [3.682, 8.155, 12.01], [2.292, 6.239, 17.854], [8.362, 2.306, 6.816], [8.588, 5.717, 12.417], [4.749, 7.971, 5.407], [0.517, 7.113, 5.945], [4.431, 6.442, 5.792], [10.497, 1.716, 10.185], [0.293, 8.938, 7.944], [1.962, 3.273, 10.801], [5.069, 9.499, 5.865], [5.204, 8.863, 14.839], [6.566, 2.242, 19.49], [0.872, 8.352, 14.477], [3.754, 9.18, 21.894], [4.872, 7.431, 22.183], [6.237, 0.428, 23.656], [10.414, 7.456, 20.131], [3.753, 5.685, 21.895], [4.87, 0.43, 22.18], [10.467, 4.128, 16.179], [5.257, 2.202, 17.997], [7.535, 9.174, 23.284], [3.754, 2.182, 21.893], [2.334, 4.053, 19.563], [9.005, 5.677, 21.895], [6.281, 2.174, 21.697], [8.68, 0.424, 23.706], [2.646, 1.994, 17.975], [8.91, 7.241, 17.418], [2.287, 9.178, 23.288], [1.159, 5.777, 19.639], [3.43, 3.932, 23.707], [2.558, 9.461, 14.734], [2.447, 7.456, 20.035], [8.679, 3.922, 23.705], [4.869, 3.933, 22.181], [8.684, 7.426, 23.712], [7.532, 2.173, 23.282], [3.762, 0.344, 18.374], [2.152, 6.7, 14.775], [7.522, 8.082, 13.748], [2.284, 2.18, 23.283], [3.752, 7.503, 18.545], [0.988, 3.931, 23.657], [9.006, 9.174, 21.894], [1.041, 9.16, 19.567], [7.657, 4.053, 19.389], [10.124, 7.426, 22.186], [10.12, 3.925, 22.182], [1.035, 9.169, 21.704], [7.535, 5.675, 23.284], [10.35, 0.384, 20.045], [6.469, 9.119, 19.607], [3.436, 7.433, 23.714], [1.308, 2.195, 19.559], [5.165, 7.387, 20.121], [2.33, 0.376, 19.863], [2.53, 9.138, 18.056], [6.283, 9.172, 21.7], [6.242, 7.426, 23.657], [1.251, 5.684, 16.253], [4.92, 5.715, 18.132], [6.238, 3.929, 23.655], [2.284, 5.681, 23.287], [5.108, 0.458, 20.032], [1.031, 2.174, 21.699], [5.213, 3.884, 20.069], [9.272, 3.914, 17.957], [6.282, 5.676, 21.699], [1.465, 3.368, 13.448], [1.032, 5.674, 21.701], [10.339, 3.974, 19.986], [7.923, 2.215, 17.629], [3.43, 0.432, 23.706], [9.004, 2.173, 21.891], [10.297, 7.158, 15.832], [0.993, 7.425, 23.662], [0.989, 0.43, 23.656], [7.535, 0.296, 19.327], [6.348, 5.615, 19.532], [10.295, 5.806, 18.105], [10.12, 0.425, 22.182], [9.777, 9.58, 14.652], [9.941, 9.049, 18.014], [3.77, 3.864, 18.028], [9.24, 0.505, 18.082], [7.54, 7.407, 19.054], [3.785, 6.598, 13.366], [8.874, 7.766, 12.105], [5.489, 5.958, 14.187], [5.107, 9.081, 18.192], [0.105, 1.317, 15.354], [7.402, 5.865, 14.657], [10.467, 2.19, 18.076], [6.356, 1.557, 16.134], [7.33, 7.63, 16.159], [8.087, 5.317, 16.932], [0.035, 0.627, 12.659], [4.362, 0.67, 13.786], [7.68, 8.226, 9.656], [1.443, 2.774, 15.4], [2.826, 5.308, 12.156]]}, "structure_after_r2SCAN": {"cell_angstrom": [10.5, 10.5, 29.0], "elements": "Si O O Si O O Si O O O O O O O O O O O Si Si O Si O O O O Si Si O O Si O O Si Si O Si O Si Si O O O O Si Si O O O O O O O Si Si O O O Si Si Si O O Si O O O Si O O O Si O Hf Hf O Hf O O O Hf O O Hf O O O O O O Hf Hf Hf O O O O Hf O Hf Hf O O Hf Hf O O Hf O Hf Hf O Hf O Hf O Hf O O O O O Hf O O Hf O O O Hf O O O O O O O O O O O Hf O Hf O O In In O In In O O O Ho O Ho O O O O In In O", "tags": "11011001011100100110111101100100010001010000011110010010001101101000101011122212211221222112121122221112122112222112111122112212112121122122111211111111111111111111", "positions_angstrom": [[7.52, 1.721, 12.028], [3.627, 6.802, 9.71], [6.627, 9.704, 5.43], [2.252, 3.446, 12.322], [7.128, 9.927, 15.293], [6.718, 4.893, 7.624], [4.509, 2.993, 8.337], [5.88, 2.991, 9.23], [7.6, 8.615, 7.721], [5.732, 2.675, 14.113], [4.015, 9.554, 9.799], [8.005, 3.266, 11.996], [5.556, 5.339, 5.286], [1.045, 4.351, 5.947], [8.198, 0.852, 10.847], [8.348, 3.036, 8.287], [1.243, 9.675, 5.56], [7.654, 5.006, 9.994], [8.704, 4.501, 11.26], [0.204, 8.68, 6.337], [1.684, 8.422, 10.044], [3.951, 9.895, 14.418], [8.022, 1.121, 13.468], [9.838, 7.021, 9.56], [4.457, 6.346, 7.406], [0.576, 7.672, 12.47], [3.243, 8.225, 10.448], [7.862, 9.688, 6.506], [9.864, 2.401, 6.25], [9.987, 3.982, 10.442], [4.021, 10.445, 8.446], [7.293, 3.114, 5.838], [2.915, 6.08, 5.313], [0.569, 2.896, 9.851], [3.371, 5.82, 8.469], [4.822, 3.277, 6.757], [7.117, 3.914, 8.867], [4.233, 0.253, 15.763], [1.555, 5.878, 6.203], [9.472, 0.378, 13.764], [3.652, 4.265, 8.886], [3.831, 10.454, 5.326], [1.917, 5.953, 7.784], [3.85, 1.557, 8.536], [6.113, 4.17, 6.285], [4.909, 1.958, 12.926], [9.785, 9.376, 10.415], [2.448, 3.979, 15.713], [3.769, 2.878, 12.364], [1.891, 1.73, 6.179], [5.171, 9.845, 7.464], [5.967, 1.673, 11.718], [8.015, 0.734, 6.995], [0.844, 2.901, 6.683], [6.638, 8.547, 14.645], [9.223, 9.119, 5.828], [2.683, 10.059, 7.611], [0.941, 3.118, 8.297], [0.22, 8.395, 9.467], [9.762, 0.448, 10.863], [2.395, 0.167, 6.124], [3.57, 8.063, 11.981], [2.092, 6.034, 17.278], [8.362, 2.306, 6.816], [8.668, 5.672, 12.346], [4.749, 7.971, 5.407], [0.517, 7.113, 5.945], [4.431, 6.442, 5.792], [10.526, 1.358, 9.798], [0.293, 8.938, 7.944], [1.823, 2.963, 10.805], [5.069, 9.499, 5.865], [4.982, 8.598, 14.471], [6.372, 2.056, 18.91], [0.866, 8.274, 14.268], [3.57, 9.008, 21.244], [4.688, 7.259, 21.533], [6.053, 0.256, 23.006], [10.199, 7.282, 19.39], [3.569, 5.513, 21.245], [4.685, 0.258, 21.53], [10.075, 3.93, 15.584], [5.04, 2.032, 17.415], [7.351, 9.002, 22.634], [3.57, 2.01, 21.243], [2.148, 3.812, 18.901], [8.821, 5.505, 21.245], [6.097, 2.002, 21.047], [8.495, 0.252, 23.056], [2.352, 1.706, 17.195], [8.845, 7.121, 17.048], [2.102, 9.006, 22.638], [1.028, 5.59, 19.023], [3.246, 3.76, 23.057], [2.392, 9.549, 14.304], [2.269, 7.297, 19.406], [8.495, 3.751, 23.055], [4.685, 3.761, 21.531], [8.5, 7.254, 23.062], [7.348, 2.001, 22.632], [3.601, 0.146, 17.752], [2.121, 6.735, 14.612], [7.177, 7.875, 13.213], [2.1, 2.008, 22.633], [3.576, 7.306, 17.905], [0.804, 3.759, 23.007], [8.822, 9.002, 21.244], [0.894, 8.995, 18.934], [7.483, 3.804, 18.961], [9.939, 7.254, 21.536], [9.935, 3.753, 21.532], [0.851, 8.997, 21.054], [7.35, 5.503, 22.634], [10.183, 0.227, 19.348], [6.268, 8.974, 18.984], [3.252, 7.261, 23.064], [1.138, 1.983, 18.959], [4.988, 7.182, 19.451], [2.2, 0.224, 19.254], [2.335, 8.965, 17.404], [6.098, 9.0, 21.05], [6.058, 7.254, 23.007], [0.994, 5.423, 15.702], [4.76, 5.565, 17.444], [6.054, 3.757, 23.005], [2.1, 5.509, 22.637], [4.951, 0.279, 19.394], [0.847, 2.002, 21.049], [5.007, 3.747, 19.384], [9.03, 3.74, 17.512], [6.098, 5.504, 21.049], [1.304, 2.757, 13.423], [0.848, 5.502, 21.051], [10.156, 3.794, 19.37], [7.735, 2.098, 17.059], [3.246, 0.26, 23.056], [8.82, 2.001, 21.241], [10.052, 6.962, 15.278], [0.808, 7.253, 23.012], [0.804, 0.258, 23.006], [7.36, 0.098, 18.593], [6.229, 5.443, 18.825], [10.155, 5.574, 17.485], [9.936, 0.253, 21.532], [9.471, 9.279, 13.877], [9.859, 8.914, 17.313], [3.636, 3.701, 17.426], [9.078, 0.357, 17.354], [7.398, 7.315, 18.519], [3.638, 6.366, 13.16], [9.06, 7.768, 12.417], [5.361, 5.666, 13.877], [4.898, 8.902, 17.562], [-0.364, 0.824, 15.147], [7.258, 5.532, 14.453], [10.324, 2.076, 17.442], [6.232, 1.33, 15.642], [7.238, 7.406, 15.664], [7.716, 5.188, 16.735], [-0.186, 0.663, 12.368], [4.452, 0.436, 13.276], [7.885, 7.303, 9.187], [1.093, 2.332, 15.469], [2.304, 5.043, 12.353]]}, "notes_on_the_results": {"known_limit": "Where our DFT code holds a lanthanide's 4f shell in the core, it uses pslibrary's PAW files with an added f projector. That projector was set by agreement with VASP, so a repeat in VASP isn't wholly independent. "}, "run_times": ["melt and quench of 2 cells with the learned potential PET-MAD, 64 runs (164 atoms): 1,989 to 6,169 s each on 4 vCPUs (AMD EPYC, Intel Xeon).", "r²SCAN relaxation in our DFT code, 128 runs (164 atoms): 141 to 1,187 s each on 16 vCPUs (AMD EPYC, Intel Xeon).", "HSE06 single point in our DFT code, 4 runs (164 atoms): 423 to 1,317 s each on 16 vCPUs (AMD EPYC, Intel Xeon)."]}